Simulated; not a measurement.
{"formula": "GaAl3N4", "space_group": "Cm", "property": "shifts of the vibrations at Γ with pressure", "method": {"name": "harmonic modes at Γ, from force constants by perturbation theory in r²SCAN, in cells with 2% less and more volume, with the shape and atoms relaxed", "program": "The DFT code, with our own scripts for the modes and their slopes", "known_error": "In our tests on 14 insulators without moments, half of 62 measured slopes, all under 10 cm⁻¹ per GPa, were met within 0.4, and nine in ten within 1.1."}, "notes": ["A Grüneisen parameter is −d ln ν/d ln V, and a slope is that times the frequency over the bulk modulus, both at zero pressure and 0 K.", "Polar modes are taken at their transverse frequencies.", "In our tests, two codes' Grüneisen parameters differed by up to 0.15 for lines above 170 cm⁻¹, and mostly by up to 0.4 for those from 90 to 150, and none under 90 was compared.", "The cell's angles change too, so the axes' changes needn't add up to the volume's.", "The remaining notes are on the crystal's structure and ground state.", "The gap in r²SCAN is typically 20 to 30% too narrow, by our tests."], "values": {"highest_mode_slope_cm-1_per_GPa": 4.1, "highest_mode_gruneisen_parameter": 1.15, "least_gruneisen_parameter_of_modes_from_50_cm-1": -0.1, "modes": [{"frequency_cm-1": 191, "symmetry": "A″", "allowed_in": "Raman and infrared", "gruneisen_parameter": -0.07, "slope_cm-1_per_GPa": -0.1, "kinetic_energy_and_motion": "Ga 51%, Al 31%, N 18%"}, {"frequency_cm-1": 204, "symmetry": "A′", "allowed_in": "Raman and infrared", "gruneisen_parameter": -0.07, "slope_cm-1_per_GPa": -0.1, "kinetic_energy_and_motion": "Al 42%, Ga 36%, N 21%"}, {"frequency_cm-1": 227, "symmetry": "A′", "allowed_in": "Raman and infrared", "gruneisen_parameter": 0.09, "slope_cm-1_per_GPa": 0.1, "kinetic_energy_and_motion": "Ga 44%, Al 39%, N 17%"}, {"frequency_cm-1": 269, "symmetry": "A″", "allowed_in": "Raman and infrared", "gruneisen_parameter": 0.05, "slope_cm-1_per_GPa": 0.1, "kinetic_energy_and_motion": "Al 69%, N 26%"}, {"frequency_cm-1": 271, "symmetry": "A′", "allowed_in": "Raman and infrared", "gruneisen_parameter": -0.1, "slope_cm-1_per_GPa": -0.1, "kinetic_energy_and_motion": "Al 73%, N 25%"}, {"frequency_cm-1": 303, "symmetry": "A″", "allowed_in": "Raman and infrared", "gruneisen_parameter": 0.09, "slope_cm-1_per_GPa": 0.1, "kinetic_energy_and_motion": "Al 76%, N 23%"}, {"frequency_cm-1": 474, "symmetry": "A′", "allowed_in": "Raman and infrared", "gruneisen_parameter": 1.12, "slope_cm-1_per_GPa": 2.6, "kinetic_energy_and_motion": "Al 47%, N 29%, Ga 25%"}, {"frequency_cm-1": 490, "symmetry": "A′", "allowed_in": "Raman and infrared", "gruneisen_parameter": 0.97, "slope_cm-1_per_GPa": 2.3, "kinetic_energy_and_motion": "Al 63%, Ga 21%, N 16%"}, {"frequency_cm-1": 568, "symmetry": "A′", "allowed_in": "Raman and infrared", "gruneisen_parameter": 1.16, "slope_cm-1_per_GPa": 3.2, "kinetic_energy_and_motion": "Al 91%"}, {"frequency_cm-1": 594, "symmetry": "A″", "allowed_in": "Raman and infrared", "gruneisen_parameter": 1.46, "slope_cm-1_per_GPa": 4.2, "kinetic_energy_and_motion": "N 89%; stretches Ga–N"}, {"frequency_cm-1": 606, "symmetry": "A′", "allowed_in": "Raman and infrared", "gruneisen_parameter": 1.35, "slope_cm-1_per_GPa": 3.9, "kinetic_energy_and_motion": "N 62%, Al 37%; stretches Al–N"}, {"frequency_cm-1": 634, "symmetry": "A′", "allowed_in": "Raman and infrared", "gruneisen_parameter": 1.46, "slope_cm-1_per_GPa": 4.5, "kinetic_energy_and_motion": "N 67%, Al 32%; stretches Al–N"}, {"frequency_cm-1": 650, "symmetry": "A″", "allowed_in": "Raman and infrared", "gruneisen_parameter": 1.62, "slope_cm-1_per_GPa": 5.1, "kinetic_energy_and_motion": "N 73%, Al 27%; stretches Al–N"}, {"frequency_cm-1": 653, "symmetry": "A′", "allowed_in": "Raman and infrared", "gruneisen_parameter": 1.46, "slope_cm-1_per_GPa": 4.6, "kinetic_energy_and_motion": "N 71%, Al 28%; stretches Al–N"}, {"frequency_cm-1": 660, "symmetry": "A′", "allowed_in": "Raman and infrared", "gruneisen_parameter": 1.44, "slope_cm-1_per_GPa": 4.6, "kinetic_energy_and_motion": "N 66%, Al 34%; stretches Al–N"}, {"frequency_cm-1": 665, "symmetry": "A″", "allowed_in": "Raman and infrared", "gruneisen_parameter": 1.6, "slope_cm-1_per_GPa": 5.1, "kinetic_energy_and_motion": "N 73%, Al 27%; stretches Al–N"}, {"frequency_cm-1": 677, "symmetry": "A″", "allowed_in": "Raman and infrared", "gruneisen_parameter": 1.56, "slope_cm-1_per_GPa": 5.1, "kinetic_energy_and_motion": "N 71%, Al 29%; stretches Al–N"}, {"frequency_cm-1": 680, "symmetry": "A′", "allowed_in": "Raman and infrared", "gruneisen_parameter": 1.35, "slope_cm-1_per_GPa": 4.4, "kinetic_energy_and_motion": "N 70%, Al 30%; stretches Al–N"}, {"frequency_cm-1": 724, "symmetry": "A′", "allowed_in": "Raman and infrared", "gruneisen_parameter": 1.21, "slope_cm-1_per_GPa": 4.2, "kinetic_energy_and_motion": "N 99%; stretches Ga–N and Al–N"}, {"frequency_cm-1": 730, "symmetry": "A′", "allowed_in": "Raman and infrared", "gruneisen_parameter": 1.18, "slope_cm-1_per_GPa": 4.2, "kinetic_energy_and_motion": "N 98%; stretches Al–N"}, {"frequency_cm-1": 732, "symmetry": "A′", "allowed_in": "Raman and infrared", "gruneisen_parameter": 1.15, "slope_cm-1_per_GPa": 4.1, "kinetic_energy_and_motion": "N 98%; stretches Al–N"}], "bulk_modulus_GPa": 208, "percent_change_of_axes_for_1_percent_of_volume": {"a": 0.35, "b": 0.33, "c": 0.32}}, "structure": {"cell": {"a": 11.437, "b": 3.125, "c": 5.41, "beta": 118.23}, "sites": [["Ga", "2a", 0, 0, 0], ["Al", "2a", 0.2479, 0, 0.5825], ["Al", "2a", 0.4992, 0, 0.4999], ["Al", "2a", 0.7503, 0, 0.0836], ["N", "2a", 0.1937, 0, 0.1936], ["N", "2a", 0.4357, 0, 0.7633], ["N", "2a", 0.6886, 0, 0.6899], ["N", "2a", 0.9389, 0, 0.2791]], "relaxed_in": "r²SCAN", "starting_structure": "an ordered model of a disordered alloy, made by putting other elements into a structure from the Materials Project or the Crystallography Open Database and relaxing it with the learned potential PET-OMat"}, "ground_state": {"method": "r²SCAN", "program": "dft", "energy_above_hull_meV_per_atom": 5, "magnetic_order": "none"}, "notes_on_the_results": {"notes": ["A separate calculation of its harmonic spectrum, by frozen waves, found no imaginary mode at its own wavevectors."]}, "run_times": {"this_property": ["r²SCAN relaxation in a fixed cell, 7 runs (8 atoms, 480 k-points): from 6 s to 11 s (both of those: 4 steps) on 16 vCPUs (AMD EPYC), summing to 57 s.", "r²SCAN DFPT Γ-point phonons with their ground state, 3 runs (8 atoms, 120 k-points): 9 to 10 s each on 16 vCPUs (AMD EPYC), summing to 29 s.", "Together these used 23 vCPU-minutes."]}}